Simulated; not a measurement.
{"material": "amorphous Ge₃₅Sb₈Se₅₇", "family": "infrared chalcogenide glasses", "design": {"base": "Se", "second": "Ge", "second_percent": 35, "third": "Sb", "third_percent": 8, "fourth": null, "fourth_percent": 0}, "nominal_atomic_percent": {"Ge": 35.0, "Sb": 8.0, "Se": 57.0}, "method": "One cell of this glass, which learned potentials quenched from the melt and DFT then relaxed. One cell's values scatter about the glass's. The melts were cooled under a load, which was chosen to bring six trial glasses near their measured densities. So fast a quench leaves more disorder than a real glass has, and the composition may really crystallise or unmix. VASP then calculated the cells in r²SCAN+rVV10 at one k-point, without spin. A cell counts as relaxed if no force is over 0.15 eV/Å. A learned potential proposes how the ions follow a strain or a field, and directions in which it slides are pinned. That can leave one cell's modulus a fifth too high. The moduli are Voigt's averages, an upper bound. Neighbours are counted within 0.4 Å of the sum of their covalent radii but not across four-membered rings, and their means are over the atoms. The mean bond length averages each kind of bond's median. The formation energy is from the elements' crystals and molecules, whose runs had their own cutoff and k-meshes, with no correction. The electrons' responses are plain r²SCAN's. The spectrum is of independent electrons on a finer mesh, with the empty bands raised by HSE06's shift. Tauc's line is fitted where α is 100,000 to 400,000 per cm. The index is at 1550 nm, from that spectrum alone. The index leaves out the defects' absorption, below the Tauc gap or under 0.25 eV in r²SCAN. A nearly gapless cell's index can be a fifth from the others'.", "check_against_measurements": {"summary": "Against measurements on chalcogenide films and glasses, this method's mean error, and its root-mean-square error in a change, were: density 3% low and 4% (32 cases, and 1 with no value); Young's modulus 14% low and 20% (32 cases); index 7% high and 11% (18 cases); dielectric constant κ 4% high and 24% (8 cases, and 2 with no value); Tauc gap 22% low and 29% (27 cases). Over amorphous materials of all sorts, they were 1% high and 2% for 50 bond lengths, and 1% high and 13% for 53 coordination numbers. Between like materials the Tauc gap did no better than predicting no change. There were too few cases to judge dielectric constant κ. No formation energy or thermal conductivity was compared.", "properties": {"density": {"bar": "met", "least_change_taken_as_resolved": "10%"}, "Young's modulus": {"bar": "missed, with an error in a change of 20%, against a bar of 13% and 44% for predicting no change", "least_change_taken_as_resolved": "22%"}, "refractive index": {"bar": "missed, with an error in a change of 11%, against a bar of 3.5% and 22% for predicting no change", "least_change_taken_as_resolved": "13%"}, "mean bond length": {"bar": "missed, with an error in a change of 2.7% among films, against a bar of 2% and 22% for predicting no change", "least_change_taken_as_resolved": "4%"}, "mean coordination number": {"bar": "missed, with an error in a change of 13% (15% among films), against a bar of 10% and 69% for predicting no change", "least_change_taken_as_resolved": "17%"}}, "failed": {"Tauc gap, between like materials": "an error in a change of 29%, against a bar of 9% and 24% for predicting no change"}}, "atoms_in_the_cell": {"Ge": 35, "Sb": 8, "Se": 57}, "density_g_per_cm3": 4.619, "youngs_modulus_gpa": 23.369, "mean_coordination": 2.82, "mean_bond_length_angstrom": 2.465, "formation_energy_ev_per_atom": -0.156, "static_dielectric_constant": 12.606, "refractive_index": 3.031, "tauc_gap_ev": 1.31, "bulk_modulus_gpa": 18.518, "shear_modulus_gpa": 9.06, "electronic_dielectric_constant": 9.062, "hse06_gap_between_levels_at_gamma_ev": 0.826, "failures": [], "structure_from_the_learned_potential": {"cubic_cell_side_angstrom": 14.231, "positions_angstrom": {"Ge": [[13.31, 10.527, 0.392], [10.308, 1.815, 8.484], [4.955, 5.416, 1.587], [9.967, 0.597, 4.068], [0.87, 9.729, 8.818], [7.965, 1.622, 2.98], [11.983, 8.083, 7.688], [3.771, 7.623, 11.339], [2.339, 4.666, 10.006], [14.164, 3.763, 12.806], [7.017, 12.546, 2.507], [3.078, 10.917, 14.182], [5.846, 3.263, 9.933], [5.059, 0.068, 11.578], [7.243, 13.098, 6.015], [12.258, 6.066, 1.161], [12.432, 6.11, 4.907], [5.961, 10.37, 3.124], [4.332, 10.819, 10.58], [0.557, 13.097, 2.052], [0.704, 0.916, 5.195], [3.246, 2.353, 12.629], [9.194, 14.081, 14.037], [8.892, 4.723, 9.612], [8.58, 1.353, 10.321], [1.352, 10.11, 3.241], [7.929, 7.237, 3.101], [10.604, 8.637, 13.111], [8.271, 6.709, 0.602], [5.12, 11.167, 7.178], [2.26, 3.361, 6.332], [3.993, 8.744, 2.778], [8.856, 6.615, 5.351], [9.42, 1.824, 6.186], [9.295, 4.122, 5.217]], "Sb": [[12.818, 14.096, 12.659], [0.016, 14.189, 8.48], [1.05, 7.862, 5.678], [2.027, 4.404, 2.792], [11.163, 6.414, 11.712], [11.452, 1.695, 1.966], [5.53, 7.287, 7.734], [11.806, 10.611, 9.808]], "Se": [[13.584, 6.13, 7.079], [3.684, 4.622, 11.961], [14.109, 7.009, 3.474], [0.786, 13.301, 13.92], [6.431, 5.409, 13.987], [1.501, 2.643, 14.229], [5.602, 12.057, 12.168], [13.254, 11.431, 2.833], [11.075, 4.012, 8.971], [6.353, 0.65, 9.573], [3.456, 3.243, 8.415], [4.256, 9.098, 6.375], [14.126, 2.827, 6.381], [0.263, 3.58, 10.443], [8.267, 8.709, 13.558], [2.38, 6.935, 9.321], [5.932, 0.406, 2.714], [2.796, 6.345, 1.238], [5.026, 9.414, 0.65], [10.828, 10.849, 12.183], [8.171, 3.38, 11.523], [14.188, 13.113, 6.11], [12.18, 2.43, 13.005], [3.026, 1.407, 5.189], [13.321, 8.537, 10.195], [14.189, 11.937, 9.927], [3.589, 12.127, 8.745], [2.86, 5.362, 5.192], [8.839, 2.064, 0.688], [11.697, 8.562, 1.038], [7.924, 8.047, 7.022], [8.9, 6.89, 10.445], [11.428, 13.512, 0.657], [4.344, 3.272, 2.347], [10.878, 7.912, 5.037], [8.234, 9.56, 3.158], [5.026, 12.62, 5.315], [8.924, 12.586, 4.259], [2.806, 0.632, 11.017], [11.713, 14.23, 9.084], [10.159, 5.316, 14.017], [5.705, 8.851, 10.015], [1.25, 9.321, 0.851], [7.99, 12.166, 0.385], [13.877, 6.031, 13.439], [7.142, 1.201, 6.4], [5.305, 1.491, 13.472], [13.552, 9.768, 6.658], [2.613, 12.28, 2.88], [9.467, 13.857, 11.682], [7.424, 11.513, 7.796], [5.578, 6.821, 3.496], [7.192, 4.249, 8.041], [7.549, 3.89, 3.576], [11.394, 4.135, 3.98], [2.48, 9.83, 11.7], [14.204, 1.067, 2.891]]}}, "structure_relaxed_by_dft": {"cubic_cell_side_angstrom": 14.231, "positions_angstrom": {"Ge": [[13.441, 10.512, 0.279], [10.22, 1.719, 8.329], [5.058, 5.26, 1.596], [10.192, 0.308, 3.942], [0.768, 9.799, 8.774], [7.995, 1.378, 3.075], [12.07, 7.822, 7.578], [4.036, 7.761, 11.271], [2.542, 4.814, 10.019], [14.185, 3.821, 12.62], [6.963, 12.4, 2.671], [3.126, 10.898, 0.088], [5.877, 3.509, 9.939], [5.022, 0.292, 11.698], [6.985, 13.054, 6.183], [12.439, 6.041, 0.986], [12.708, 5.385, 5.035], [6.006, 10.139, 3.117], [4.321, 11.03, 10.829], [0.475, 13.202, 2.005], [0.502, 0.919, 5.135], [3.195, 2.557, 12.687], [9.24, 14.103, 14.103], [9.083, 4.726, 9.527], [8.59, 1.428, 10.305], [1.139, 10.254, 3.381], [8.131, 7.111, 2.998], [10.664, 8.66, 13.031], [8.42, 6.57, 0.512], [4.962, 11.083, 7.552], [1.845, 3.717, 6.652], [3.919, 8.384, 2.755], [8.96, 6.478, 5.311], [9.486, 1.674, 5.971], [9.234, 4.002, 5.008]], "Sb": [[12.747, 14.191, 12.604], [13.957, 0.18, 8.259], [1.178, 7.674, 5.704], [1.989, 4.521, 3.007], [11.378, 6.531, 11.537], [11.262, 2.196, 2.011], [5.564, 7.126, 7.571], [11.823, 10.512, 9.768]], "Se": [[13.989, 6.155, 7.336], [3.671, 4.833, 12.096], [14.166, 6.855, 3.514], [0.744, 13.314, 13.869], [6.522, 5.284, 13.982], [1.372, 2.725, 14.193], [5.561, 12.354, 12.4], [13.165, 11.484, 2.7], [11.191, 3.876, 8.796], [6.28, 0.871, 9.664], [3.728, 3.459, 8.449], [4.376, 9.034, 6.367], [13.243, 2.21, 6.42], [0.464, 3.666, 10.302], [8.336, 8.568, 13.443], [2.491, 7.08, 9.391], [5.898, 0.262, 2.764], [2.94, 6.337, 1.253], [5.084, 9.342, 0.76], [10.836, 10.876, 12.185], [8.499, 3.468, 11.51], [0.304, 13.01, 6.125], [12.169, 2.577, 12.601], [2.656, 1.875, 5.167], [13.361, 8.539, 10.403], [14.046, 11.926, 9.88], [3.4, 12.273, 9.063], [3.021, 5.527, 5.222], [8.721, 2.047, 0.715], [11.79, 8.521, 0.95], [7.938, 7.954, 6.821], [9.133, 6.956, 10.216], [11.49, 13.623, 0.561], [4.241, 3.202, 2.349], [11.17, 7.433, 5.098], [8.349, 9.433, 2.954], [4.716, 12.66, 5.689], [8.534, 12.265, 4.56], [2.803, 0.856, 11.045], [11.475, 13.984, 8.862], [10.316, 5.3, 13.833], [5.588, 9.206, 9.902], [1.321, 9.311, 1.02], [8.189, 12.141, 0.605], [14.0, 6.118, 13.2], [7.153, 1.171, 6.428], [5.222, 1.719, 13.589], [13.452, 9.736, 6.707], [2.439, 12.417, 3.012], [9.446, 13.9, 11.706], [7.277, 11.683, 8.088], [5.754, 6.65, 3.463], [7.348, 4.229, 8.023], [7.259, 3.564, 3.74], [10.776, 4.471, 3.165], [2.583, 9.83, 12.0], [14.085, 1.125, 2.82]]}}, "run_times": ["melt and quench on a learned NEP in LAMMPS, and an anneal on PET-MAD-S 1.6, 6 runs (100 atoms): 913 to 946 s each on 4 vCPUs (AMD EPYC).", "r²SCAN+rVV10 relaxation in VASP, 6 runs (100 atoms): 830 to 3,851 s each on 16 vCPUs (AMD EPYC, Intel Xeon).", "r²SCAN response to a field in VASP, 4 runs (100 atoms): 1,097 to 2,882 s each on 16 vCPUs (AMD EPYC, Intel Xeon).", "r²SCAN+rVV10 force constants in VASP, 4 runs (100 atoms): 608 to 805 s each on 16 vCPUs (AMD EPYC).", "r²SCAN+rVV10 elastic constants in VASP, 6 runs (100 atoms): 646 to 1,319 s each on 16 vCPUs (AMD EPYC, Intel Xeon).", "HSE06 levels in VASP, 4 runs (100 atoms): 105 to 230 s each on 16 vCPUs (AMD EPYC).", "r²SCAN optical spectrum in VASP, 4 runs (100 atoms): 320 to 578 s each on 16 vCPUs (AMD EPYC, Intel Xeon)."]}